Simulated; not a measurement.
{"formula": "Ni4SnSe8", "space_group": "F-43m", "property": "electric field gradients and quadrupole couplings", "method": {"name": "r²SCAN", "program": "our DFT code", "known_error": "In our tests on 74 crystals, none a known magnet or with a U, 83 quadrupole couplings lay typically 10% from the measured ones, but small ones can be far off, and in four salts with nearly degenerate d orbitals Fe's Mössbauer splittings were mostly 1.6 to 3 times too large."}, "notes": ["The gradients are for atoms at rest. Vzz is the tensor's principal value of largest size. A coupling is the size of eQVzz/h, for the isotope's tabulated quadrupole moment Q (Stone, IAEA, INDC(NDS)-0833, 2021). A site's number counts its element's sites in the structure's order.", "Spin–orbit coupling is left out, which can move the gradients at and beside Sn. In our tests it moved some heavy elements' by next to nothing, and Bi's in Bi₂Se₃ by over half.", "The gradient at Ni is less sure than the known error says. In our repeats of gradients over 0.3 × 10²¹ V/m² that passed our other checks, our DFT code's and VASP's sizes differed by over a quarter at 17 of 48 sites of Ni and 12 of 44 of Ir, against 4% of all others.", "The gradients are those of the magnetic state, whose order, uneven filling of the orbitals or slight distortion can give a site a gradient or an asymmetry that the structure's symmetry forbids. Where it makes a site's atoms differ, the largest is given. An NQR line leaves out the hyperfine field of that order, which would split it.", "The remaining notes are on the crystal's structure and ground state.", "Without a U, r²SCAN can turn an insulating sulfide or selenide with moments into a metal, as r²SCAN did GaV₄S₈ in our tests, though most such metals had no gap in HSE06 either.", "r²SCAN can give a metal moments that are too large, or that the real one lacks, and can choose the wrong order."], "caution": "Some of these results are doubtful; see the notes after them.", "structure": {"cell": {"a": 10.362}, "sites": [["Ni", "16e", 0.3823, 0.3823, 0.3823], ["Sn", "4a", 0, 0, 0], ["Se", "16e", 0.1422, 0.1422, 0.1422], ["Se", "16e", 0.6124, 0.6124, 0.6124]], "relaxed_in": "r²SCAN", "starting_structure": "a calculated one from the Alexandria database"}, "values": {"sites": {"Ni": {"Vzz_1e21_V_per_m2": -0.38, "asymmetry": 0.59, "Vzz_axis": "towards a neighbouring Se", "isotope": "61Ni", "quadrupole_coupling_size_MHz": 1.48, "highest_NQR_line_MHz": 0.779}, "Sn": {"Vzz_1e21_V_per_m2": -0.49, "asymmetry": 0.0}, "Se1": {"Vzz_1e21_V_per_m2": 20.4, "asymmetry": 0.0}, "Se2": {"Vzz_1e21_V_per_m2": 3.03, "asymmetry": 0.42}}}, "ground_state": {"method": "r²SCAN", "program": "our DFT code", "energy_above_hull_meV_per_atom": 88, "magnetic_order": "antiferromagnetic", "kind_of_order_is_decided_in_this_method": false}, "notes_on_the_results": {"notes": ["At Ni, a coarser mesh of k-points changes the gradient by 23%.", "By Löwdin's projections, Ni's d orbitals hold 8.66 electrons, and dxy + dx²−y² − (dxz + dyz)/2 − dz² is −0.02, with z along the axis of Vzz. These counts move charge from anions to cations, so they compare only between sites with like neighbours, and to about 0.03 electron. A positive imbalance makes Vzz more positive, but uneven p orbitals, which aren't counted, often outweigh it.", "At Sn, Se1 and Se2, a coarser mesh of k-points may change the gradient by up to a quarter, or by 0.04 × 10²¹ V/m² where it is small.", "The remaining notes are on the crystal's structure and ground state.", "The magnetic order is undecided, since the lowest states are too close to rank with confidence.", "In its magnetic order, a distortion strains the crystal by up to 1.6% and shifts atoms by up to 0.02 Å, which is averaged out in the structure that is given."]}, "run_times": {"this_property": ["Our DFT code, r²SCAN single point with electric field gradients, 2 runs (26 atoms, spin-polarised): 88 s (96 k-points) and 1.8 min (245 k-points) on 16 vCPUs (Intel Xeon).", "Our DFT code, r²SCAN single point (26 atoms, 216 k-points, spin-polarised): 3.1 min on 16 vCPUs (Intel Xeon).", "Together these used 1.7 vCPU-hours."]}}